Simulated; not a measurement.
{"formula": "Cs2RuBr2F4", "space_group": "Fmmm", "property": "magnetic ground state among collinear orders", "method": {"name": "r²SCAN+rVV10", "program": "dft", "known_error": "On insulators without a U in our tests, it told rightly whether a magnet has a net moment or is an antiferromagnet in 124 of 135, missed measured ordered moments by 0.4 μB on average, and gave an order to 9 of 22 that really have none. Its competing phases and elements may have used any of our builds. Put on one zero, their energies agreed within 0.13 meV per atom in nine of ten, but about one magnetic run in fifty ended in another state."}, "notes": ["The moments are spins alone, and a site's is that within a sphere whose radius is about 0.4 of its atom's shortest bond. That holds only a third to three quarters of a 4d or 5d ion's spin.", "A label such as F2 counts that element's sites, in the structure's order.", "Without a U, the gap in r²SCAN+rVV10 of a compound with moments on an open d shell can be several times too narrow."], "caution": "Some of these results are doubtful; see the notes after them.", "structure": {"cell": {"a": 8.392, "b": 9.699, "c": 10.412}, "sites": [["Cs", "8f", 0.25, 0.25, 0.25], ["Ru", "4a", 0, 0, 0], ["Br", "8g", 0.2962, 0, 0], ["F", "8h", 0, 0.1954, 0], ["F", "8i", 0, 0, 0.1886]], "relaxed_in": "r²SCAN+rVV10", "starting_structure": "a calculated one from the Alexandria database"}, "values": {"magnetic_order": "antiferromagnetic", "kind_of_order_is_decided_in_this_method": true, "net_moment_μB_per_formula_unit": 0.0, "site_moments_μB": {"Ru": [1.16, -1.16], "F2": [0.03, -0.03], "F1": [0.11, -0.11]}, "list_of_orders_from_another_structure_or_filling": [{"order": "spins opposed in half of the Ru–Ru pairs at 6.52 Å and 3/4 at 7.09 Å", "energy_meV_per_magnetic_atom": -109}, {"order": "spins opposed in half of the Ru–Ru pairs at 6.52 Å and half at 7.09 Å", "energy_meV_per_magnetic_atom": -109}, {"order": "the ground state's order (spins opposed in half of the Ru–Ru pairs at 6.52 Å and all at 7.09 Å)", "energy_meV_per_magnetic_atom": -71}, {"order": "parallel spins", "energy_meV_per_magnetic_atom": 0}, {"order": "spins opposed in all of the Ru–Ru pairs at 6.52 Å and none at 7.09 Å", "energy_meV_per_magnetic_atom": 25}]}, "ground_state": {"method": "r²SCAN+rVV10", "program": "dft", "energy_above_hull_meV_per_atom": 30}, "notes_on_the_results": {"notes": ["By their coarse meshes of k-points, the list's energies can be several meV off.", "The crystal's relaxation began in space group I4/mmm with 9 atoms in the primitive cell, and didn't keep that symmetry.", "Spins are opposed in all of the Ru–Ru pairs at 6.41 Å and in none at 6.69 Å. The spins form alternating (010) layers, 4.8 Å apart. In the usual tetragonal axes of the undistorted crystal, they are (110) layers. With its spins parallel, the net moment is 2.00 μB per formula unit, which counts the spin outside the spheres too.", "This is the lowest state found from eight collinear starts. The list's distances and energies, per Ru, are from rougher runs with fewer k-points, on the structure to which parallel spins first relaxed. With the two compared states relaxed and with the full k-points, this state lies 2.6 meV per Ru below parallel spins. The order that is lowest in the list ends 4.3 meV per Ru above this one. The list leaves out the state without moments, which lies at +811. In the list, the states at 0 and +25 are metals.", "Parallel spins gain 123 meV per Ru on leaving the crystal's symmetry, under which the electrons share a degenerate level's orbitals equally. That comes from filling some of those orbitals rather than others, together with the distortion, and mostly from the filling if the atoms hardly move. The comparison of the orders allows for it.", "The list is from before parallel spins gained 123 meV per Ru, so its differences hold much of that gain, and aren't couplings of the spins.", "The ground state leaves out spin–orbit coupling, which is strong on Ru, and can change or remove the moments, and with them the order and any gap."]}}